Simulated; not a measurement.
{"material": "RhSi on diamond(110)", "family": "contacts to diamond", "design": {"semiconductor": "diamond", "face": "(110)", "contact": "RhSi", "termination": null}, "name": "RhSi on diamond(110)", "semiconductor": "diamond", "semiconductor_face": "(110)", "contact": "RhSi", "contact_structure": "FeSi type", "contact_space_group": "P2_13", "spin": "none, so any magnetic order is left out", "terminating_element": null, "segregated_element": null, "method": "Periodic cells of alternating semiconductor and contact, each with two interfaces and its own orientation of the contact, which takes the strain. The learned potential PET-MAD chose each cell's endings and arrangement. Our DFT code then relaxed all but the semiconductor's middle in r²SCAN (PAW, 480 eV). A barrier joins r²SCAN's Fermi level to the bulk's HSE06 band edges through the electrostatic potential in that middle, with spin–orbit coupling in the valence edge. It and the interface energy are means of the cell's two interfaces. The interface energy is against the bulk semiconductor and the strained contact, whose strain energy is the learned potential's, at the chemical potentials given, which are in the middle of any range that is left free, and against the pure element for any added atoms. That with no reservoir has each cell at the potentials that favour it least, of those that the two crystals allow. A relaxation has settled once its forces are under 0.12 eV/Å and the next step promises under 0.03 eV, or once they are under 0.35 eV/Å and two steps have gained under 0.03 eV.", "check_against_measurements": {"summary": "This method failed its comparison with measurements on such contacts. Against published hole barriers of 38 contacts on bare or terminated diamond, it was 0.62 eV off (root mean square), and 0.31 eV too high on average. The difference between two contacts or terminations was 0.66 eV off, which ties with the 0.67 eV of predicting none. Compounds and interface energies are unchecked. That comparison came before terminated faces were made to keep their order, and a rerun of most of those cases was no better. The calculated gap is 5.30 eV, against a measured 5.47 (as quoted by Baumann and Nemanich, Journal of Applied Physics 83, 2072, 1998). So these values are this method's, and aren't known to be a real contact's.", "properties": {}}, "notes": ["with one cell, the barrier is that of the arrangement found, and another search could give a different one", "every interface is clean and at 0 K; the search lets the outer 3 to 4 Å of each crystal mix, which for a reactive metal can take up most or all of the contact, as that may be only 11 Å thick", "the search is short and can miss the lowest arrangement, and the barriers have no image lowering or band bending", "the k-mesh is shifted to leave out the zone's centre, so states at a band's very edge aren't sampled; a negative barrier means that the Fermi level lies in the band, and its size is rough", "VASP supplied the band edges' small steps from the k-mesh to the true extrema, and the spin–orbit shift"], "caution": "Some of these results are doubtful; see the notes after them.", "electron_barrier_eV": 4.23, "hole_barrier_eV": 1.07, "hse06_band_gap_eV": 5.3, "interface_energy_J_per_m2": 3.41, "interface_energy_with_no_reservoir_J_per_m2": 3.65, "values_are": "means over the cells", "cells_without_a_result": 0, "barrier_standard_error_eV": 0.15, "barrier_standard_error_is": "from the difference between a cell's two interfaces", "chemical_potentials_against_the_elements_eV": {"C": 0.0, "Rh": -0.81, "Si": -0.81}, "cells": [{"contact_face": "(110)", "contact_strains_percent": [-6.9, -6.9], "area_angstrom2": 26.9, "formula": "C78Rh13Si14", "electron_barrier_eV": 4.23, "hole_barrier_eV": 1.07, "interface_energy_J_per_m2": 3.41, "rough_electron_barriers_at_the_semiconductors_upper_and_lower_faces_from_the_field_in_its_middle_eV": [4.38, 4.08], "k_mesh": [6, 4, 1], "largest_force_eV_per_angstrom": 0.314, "relaxation_settled": true, "thickest_mixed_layer_angstrom": 0.0, "contact_atoms": 27, "contact_atoms_over_3.6_angstrom_from_the_semiconductors": 15, "structure_from_the_learned_potential": {"lattice_angstrom": [[2.518, 3.561, 0.0], [-5.035, 3.561, 0.0], [1.699, -0.848, 30.334]], "species": ["Rh", "Rh", "Si", "Rh", "Si", "Si", "Rh", "Si", "C", "C", "C", "C", "C", "C", "C", "C", "C", "C", "C", "C", "C", "C", "C", "C", "C", "C", "C", "C", "C", "C", "C", "C", "C", "C", "C", "C", "C", "C", "C", "C", "C", "C", "C", "C", "C", "C", "C", "C", "C", "C", "C", "C", "C", "C", "C", "C", "C", "C", "C", "C", "C", "C", "C", "C", "C", "C", "C", "C", "C", "C", "C", "C", "C", "C", "C", "C", "C", "C", "C", "C", "C", "C", "C", "C", "C", "C", "Rh", "Si", "Si", "Rh", "Rh", "Rh", "Si", "Si", "Si", "Si", "Rh", "Rh", "Rh", "Rh", "Si", "Si", "Si", "Si", "Rh"], "cartesian_positions_angstrom": [[-1.296, 5.871, -13.531], [-3.377, 4.612, -12.003], [2.193, 3.38, -11.565], [-1.363, 2.065, -11.558], [-0.963, 4.471, -11.547], [-2.915, 3.026, -10.066], [-2.472, 5.573, -9.67], [-0.191, 2.088, -9.503], [-0.001, 3.62, -8.281], [-1.182, 0.893, -8.228], [-2.521, 3.581, -8.205], [-1.289, 4.437, -8.157], [-2.493, 7.094, -8.148], [-3.777, 4.434, -8.12], [-1.24, 1.782, -6.944], [-2.517, 2.64, -6.948], [-1.256, 5.334, -6.923], [0.006, 2.698, -6.932], [1.257, 1.8, -6.912], [-2.506, 6.216, -6.898], [-2.513, 3.555, -5.68], [0.006, 3.57, -5.669], [-1.248, 0.893, -5.67], [-1.254, 4.445, -5.659], [-3.775, 4.448, -5.657], [0.006, -0.004, -5.655], [0.006, 2.668, -4.407], [-2.513, 2.67, -4.411], [-1.255, 1.781, -4.41], [-1.256, 5.342, -4.402], [1.264, 1.777, -4.402], [-2.516, 6.231, -4.399], [-2.518, 3.561, -3.147], [-1.259, 4.451, -3.147], [-2.518, 7.121, -3.147], [-3.777, 4.451, -3.147], [0.0, 3.561, -3.147], [-1.259, 0.89, -3.147], [-1.259, 5.341, -1.888], [-2.518, 2.67, -1.888], [-3.777, 5.341, -1.888], [-2.518, 6.231, -1.888], [-1.259, 1.78, -1.888], [0.0, 2.67, -1.888], [-2.518, 3.561, -0.629], [-1.259, 4.451, -0.629], [-2.518, 7.121, -0.629], [-3.777, 4.451, -0.629], [0.0, 3.561, -0.629], [1.259, 4.451, -0.629], [-1.259, 5.341, 0.629], [-2.518, 2.67, 0.629], [-3.777, 5.341, 0.629], [-2.518, 6.231, 0.629], [-1.259, 1.78, 0.629], [0.0, 2.67, 0.629], [-2.518, 3.561, 1.888], [-1.259, 4.451, 1.888], [-2.518, 7.121, 1.888], [-3.777, 4.451, 1.888], [0.0, 3.561, 1.888], [1.259, 4.451, 1.888], [-1.259, 5.341, 3.147], [-2.518, 2.67, 3.147], [-3.777, 5.341, 3.147], [-2.518, 6.231, 3.147], [-1.259, 1.78, 3.147], [0.0, 2.67, 3.147], [-1.258, 4.446, 4.396], [-2.515, 3.558, 4.409], [-0.003, 3.559, 4.403], [-5.033, 3.568, 4.402], [-3.774, 4.455, 4.401], [1.258, 4.446, 4.412], [-2.522, 2.651, 5.669], [-2.508, 6.237, 5.651], [-0.014, 2.669, 5.658], [1.26, 1.806, 5.665], [-1.265, 5.346, 5.665], [-1.26, 1.783, 5.703], [-2.523, 3.584, 6.908], [-3.752, 4.458, 6.879], [-1.296, 4.439, 6.89], [0.019, 0.016, 6.927], [-0.015, 3.581, 6.921], [1.265, 4.389, 6.932], [-2.484, 5.665, 8.469], [0.222, 2.554, 8.497], [-2.725, 2.815, 8.645], [-1.295, 1.03, 9.181], [-1.072, 3.51, 10.441], [-3.838, 4.157, 10.421], [-2.775, 2.008, 11.176], [-3.386, 6.503, 10.911], [-0.23, 1.718, 12.285], [-2.281, 4.299, 12.436], [0.353, 3.937, 12.864], [-4.339, 3.039, 12.887], [-3.742, 5.28, 14.529], [-1.841, 2.822, 14.4], [1.766, 4.073, 14.917], [-1.29, 5.11, 14.918], [-3.244, 3.769, 16.415], [-0.215, 2.782, 16.296], [-2.812, 6.156, 16.972]]}, "structure_relaxed_in_r2scan": {"lattice_angstrom": [[2.518, 3.561, 0.0], [-5.035, 3.561, 0.0], [1.207, -0.506, 30.373]], "species": ["Rh", "Rh", "Si", "Rh", "Si", "Si", "Rh", "Si", "C", "C", "C", "C", "C", "C", "C", "C", "C", "C", "C", "C", "C", "C", "C", "C", "C", "C", "C", "C", "C", "C", "C", "C", "C", "C", "C", "C", "C", "C", "C", "C", "C", "C", "C", "C", "C", "C", "C", "C", "C", "C", "C", "C", "C", "C", "C", "C", "C", "C", "C", "C", "C", "C", "C", "C", "C", "C", "C", "C", "C", "C", "C", "C", "C", "C", "C", "C", "C", "C", "C", "C", "C", "C", "C", "C", "C", "C", "Rh", "Si", "Si", "Rh", "Rh", "Rh", "Si", "Si", "Si", "Si", "Rh", "Rh", "Rh", "Rh", "Si", "Si", "Si", "Si", "Rh"], "cartesian_positions_angstrom": [[-1.336, 5.944, -13.559], [-3.313, 4.625, -12.004], [2.293, 3.334, -11.586], [-1.309, 1.949, -11.585], [-0.919, 4.38, -11.547], [-2.905, 2.985, -10.111], [-2.472, 5.551, -9.656], [-0.228, 2.066, -9.484], [-0.022, 3.614, -8.275], [-1.201, 0.864, -8.224], [-2.526, 3.606, -8.225], [-1.294, 4.443, -8.14], [-2.503, 7.08, -8.141], [-3.804, 4.442, -8.138], [-1.248, 1.778, -6.952], [-2.519, 2.644, -6.956], [-1.266, 5.344, -6.925], [-0.002, 2.692, -6.926], [1.25, 1.794, -6.914], [-2.518, 6.218, -6.898], [-2.52, 3.564, -5.688], [-0.001, 3.572, -5.669], [-1.255, 0.895, -5.673], [-1.256, 4.447, -5.662], [-3.785, 4.456, -5.659], [0.001, -0.001, -5.654], [-0.006, 2.671, -4.408], [-2.517, 2.672, -4.415], [-1.262, 1.777, -4.412], [-1.256, 5.338, -4.407], [1.256, 1.783, -4.4], [-2.516, 6.228, -4.399], [-2.518, 3.561, -3.147], [-1.259, 4.451, -3.147], [-2.518, 7.121, -3.147], [-3.777, 4.451, -3.147], [0.0, 3.561, -3.147], [-1.259, 0.89, -3.147], [-1.259, 5.341, -1.888], [-2.518, 2.67, -1.888], [-3.777, 5.341, -1.888], [-2.518, 6.231, -1.888], [-1.259, 1.78, -1.888], [0.0, 2.67, -1.888], [-2.518, 3.561, -0.629], [-1.259, 4.451, -0.629], [-2.518, 7.121, -0.629], [-3.777, 4.451, -0.629], [0.0, 3.561, -0.629], [1.259, 4.451, -0.629], [-1.259, 5.341, 0.629], [-2.518, 2.67, 0.629], [-3.777, 5.341, 0.629], [-2.518, 6.231, 0.629], [-1.259, 1.78, 0.629], [0.0, 2.67, 0.629], [-2.518, 3.561, 1.888], [-1.259, 4.451, 1.888], [-2.518, 7.121, 1.888], [-3.777, 4.451, 1.888], [0.0, 3.561, 1.888], [1.259, 4.451, 1.888], [-1.259, 5.341, 3.147], [-2.518, 2.67, 3.147], [-3.777, 5.341, 3.147], [-2.518, 6.231, 3.147], [-1.259, 1.78, 3.147], [0.0, 2.67, 3.147], [-1.256, 4.449, 4.402], [-2.512, 3.556, 4.408], [-0.004, 3.557, 4.406], [-5.034, 3.57, 4.406], [-3.773, 4.454, 4.402], [1.255, 4.445, 4.419], [-2.52, 2.652, 5.666], [-2.506, 6.238, 5.658], [-0.005, 2.67, 5.66], [1.264, 1.8, 5.665], [-1.263, 5.345, 5.669], [-1.255, 1.788, 5.703], [-2.516, 3.573, 6.889], [-3.753, 4.457, 6.89], [-1.29, 4.437, 6.891], [0.02, 0.004, 6.945], [-0.006, 3.581, 6.929], [1.273, 4.385, 6.929], [-2.438, 5.568, 8.492], [0.26, 2.507, 8.491], [-2.715, 2.783, 8.601], [-1.279, 1.022, 9.227], [-1.163, 3.582, 10.343], [-3.859, 4.057, 10.396], [-2.757, 1.992, 11.167], [-3.343, 6.362, 10.896], [-0.253, 1.641, 12.291], [-2.309, 4.284, 12.436], [0.34, 3.848, 12.739], [-4.318, 3.027, 12.855], [-3.617, 5.221, 14.476], [-1.701, 2.596, 14.304], [1.845, 4.007, 14.834], [-1.21, 4.951, 14.724], [-3.753, 4.061, 16.532], [-0.666, 3.108, 16.438], [-3.356, 6.427, 16.985]]}}], "notes_on_the_results": {"notes": ["the search could add or remove atoms at the chemical potentials given, as if from a reservoir, and the interface energy includes what that gained; had the two crystals been their only source, with pure elements left over, the same cells would give 3.65 J/m², or less if those elements reacted in turn", "in cell 1 the thin contact has sheared, changed its structure or lost its order, as most atoms in its middle have left its crystal's sites, and the interface energy includes what that gained"]}, "run_times": ["structure search with the learned potential PET-MAD (105 atoms): 609 s on 16 vCPUs (AMD EPYC).", "r²SCAN relaxation in our DFT code (105 atoms): 161 s on 16 vCPUs (Intel Xeon).", "r²SCAN single point in our DFT code (105 atoms): 266 s on 16 vCPUs (Intel Xeon)."]}